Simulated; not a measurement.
{"formula": "Zr3Fe2Si3", "space_group": "Cmcm", "property": "altermagnetism and spin splitting", "method": {"name": "r²SCAN", "program": "dft", "known_error": "Its classing of a given order agreed with a second analysis for all 137 antiferromagnets in our tests, so it is as sure as the calculated order and structure."}, "notes": ["In the calculated order, spins are opposed in half of the Fe–Fe pairs at 2.97 Å and in all at 3.83 Å. The real crystal's pattern can be another.", "The remaining notes are on the crystal's structure and ground state.", "r²SCAN puts the magnetic metals Cr, Fe and Co too low in energy beside many of their compounds, so one that has been made can seem unstable, most of all where that element is among its competing phases.", "r²SCAN can give a metal moments that are too large, or that the real one lacks, and can choose the wrong order."], "caution": "The crystal's structure or ground state is in some doubt; see the notes after the results.", "structure": {"cell": {"a": 3.831, "b": 10.148, "c": 13.157}, "sites": [["Zr", "4c", 0, 0.1327, 0.25], ["Zr", "8f", 0, 0.4226, 0.1157], ["Fe", "8f", 0, 0.2766, 0.5836], ["Si", "4c", 0, 0.8335, 0.25], ["Si", "8f", 0, 0.1098, 0.042]], "relaxed_in": "r²SCAN", "starting_structure": "a calculated one from the Materials Project"}, "values": {"is_altermagnet": false, "largest_spin_moment_within_a_sphere_μB": 2.06, "best_other_order_less_best_altermagnet_meV_per_magnetic_atom": -30}, "ground_state": {"method": "r²SCAN", "program": "dft", "energy_above_hull_meV_per_atom": 27, "magnetic_order": "antiferromagnetic", "kind_of_order_is_decided_in_this_method": false}, "notes_on_the_results": {"notes": ["It isn't an altermagnet, since a translation takes one spin's atoms to the other's, which makes the two spins' bands the same at every k-point. Of the orders that were searched, the best altermagnet lies 30 meV per Fe higher. That compares the best order of each sort on the structure and k-points of the search's rougher runs, and so leaves out what each gains by relaxing.", "The remaining notes are on the crystal's structure and ground state.", "The magnetic order is undecided, since the lowest states are too close to rank with confidence.", "In its magnetic order, a distortion shifts atoms by up to 0.02 Å, which is averaged out in the structure that is given."]}}